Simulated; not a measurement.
{"material": "amorphous Si₄₈Te₅₂", "nominal_atomic_percent": {"Si": 48.0, "Te": 52.0}, "how_its_cells_were_made": "A learned potential (a NEP) cooled 6 melts of about 100 atoms (starting temperature 1200 K) at 0.7 K/ps, under 0.3 GPa, and another, PET-MAD, annealed them. VASP, in r²SCAN+rVV10 without spin, then relaxed each glass's atoms and volume at 0 K. The melts were cooled under a load, which was chosen to bring six trial glasses near their measured densities. So fast a quench leaves more disorder than a real glass has, and the composition may really crystallise or unmix.", "cell": "Number 3 of 6. One cell's values scatter about the glass's.", "atoms_in_the_cell": {"Si": 48, "Te": 52}, "structure": {"method": "A learned potential's quench, last relaxed in r²SCAN+rVV10 by our DFT code.", "cubic_cell_side_angstrom": 14.576, "positions_angstrom": {"Si": [[4.31, 8.37, 1.05], [11.2, 9.38, 13.01], [2.14, 0.67, 1.28], [9.78, 4.07, 3.19], [5.09, 12.44, 5.73], [8.78, 14.25, 8.53], [5.22, 4.91, 5.57], [3.88, 13.75, 0.47], [3.96, 4.16, 2.03], [10.95, 4.29, 12.75], [4.18, 0.28, 11.1], [12.56, 9.01, 4.59], [3.26, 6.45, 2.04], [4.57, 13.27, 9.44], [10.77, 5.97, 10.96], [8.73, 12.24, 7.22], [0.79, 5.08, 8.69], [6.23, 2.16, 13.81], [7.93, 2.54, 5.89], [7.77, 3.67, 0.26], [3.12, 5.07, 8.6], [0.82, 14.08, 9.23], [1.95, 8.47, 8.7], [9.12, 7.19, 0.33], [2.17, 10.69, 7.9], [5.72, 3.91, 3.51], [3.89, 11.72, 1.74], [2.39, 12.37, 9.49], [13.93, 14.2, 13.23], [11.9, 2.9, 14.47], [11.6, 5.59, 2.7], [4.5, 7.09, 5.69], [6.24, 1.41, 11.43], [3.78, 7.22, 7.95], [8.97, 5.24, 13.58], [11.61, 9.89, 6.55], [12.15, 0.46, 14.48], [11.65, 11.73, 13.1], [13.54, 14.23, 10.87], [0.4, 11.46, 6.56], [12.87, 3.5, 9.43], [3.77, 13.22, 12.74], [6.42, 12.01, 10.17], [7.26, 1.22, 7.73], [12.08, 1.46, 10.24], [7.6, 4.72, 2.45], [11.12, 7.54, 1.46], [4.09, 7.12, 11.43]], "Te": [[14.32, 3.16, 7.39], [11.71, 12.46, 10.71], [11.14, 0.51, 8.06], [8.24, 10.36, 8.84], [7.98, 13.94, 10.99], [4.12, 3.54, 14.14], [2.34, 7.06, 4.31], [13.85, 11.87, 14.3], [12.7, 0.33, 2.41], [7.48, 12.3, 5.0], [0.12, 10.4, 4.28], [11.69, 8.34, 10.73], [9.74, 2.31, 1.26], [2.18, 1.53, 10.06], [8.78, 9.36, 13.69], [10.39, 2.63, 5.21], [5.61, 7.91, 9.55], [11.05, 5.05, 8.64], [1.56, 6.44, 0.27], [6.71, 2.96, 9.44], [2.31, 9.91, 0.79], [10.82, 12.19, 5.77], [14.42, 4.69, 11.03], [10.09, 2.14, 11.66], [12.82, 6.45, 4.75], [12.89, 7.98, 14.32], [1.07, 1.44, 13.69], [3.58, 3.41, 6.76], [0.35, 14.04, 6.68], [6.49, 1.57, 4.03], [9.77, 8.4, 7.1], [1.82, 8.21, 11.24], [13.34, 10.59, 8.26], [1.73, 11.98, 11.9], [7.62, 5.01, 6.38], [0.55, 13.68, 2.52], [7.52, 7.21, 2.31], [13.34, 4.13, 1.58], [14.51, 7.27, 7.76], [10.8, 9.6, 2.87], [5.55, 11.36, 12.46], [4.89, 0.0, 7.23], [3.88, 4.61, 10.97], [8.23, 5.97, 11.3], [6.3, 14.53, 0.52], [10.14, 13.35, 14.37], [6.62, 8.29, 5.42], [3.34, 12.88, 4.0], [5.49, 7.46, 13.5], [5.93, 10.29, 1.85], [2.28, 2.5, 3.02], [4.56, 10.44, 7.08]]}}, "density": {"method": "The volume that VASP's r²SCAN+rVV10 gave after the learned potential's quench.", "known_error": "It was about 4% under the measured density in 32 chalcogenide glasses and films.", "g_per_cm3": 4.28}, "thermal_conductivity": {"method": "Calculated by the harmonic theory of Allen and Feldman, in r²SCAN+rVV10 without spin, by our plane-wave PAW DFT code. That relaxed the cell's atoms again at its volume, to 0.003 eV/Å, and found its force constants by perturbation theory, at 300 eV and Γ. They were interpolated to 4×4×4 wavevectors, with the long-ranged forces of the Born charges. A mode's diffusivity sums its couplings to the others by the heat flux, and we gave that sum's delta function a Gaussian's standard deviation of 0.44 meV, which is four spacings of the lower half of the modes. The modes have Bose–Einstein statistics, and the structure is frozen at every temperature. Anharmonicity, the long free paths of sound waves, any electrons' heat and a film's interfaces are left out.", "known_error": "It usually reads low, and it failed its check on changes. For about 35 chalcogenide glasses and films at room temperature, it gave a median of about 0.75 of the measured value, and 0.6 to 1.15 for eight in ten. Most bulk selenides read about 0.7, as did Ge₂Sb₂Te₅, the best-measured film, while one laboratory's films and two Te-rich glasses mostly read high. It followed the changes among bulk Ge–Ga–Se glasses, but among like tellurides it did worse than assuming none. Other temperatures are unchecked, and many such glasses soften or crystallise below 600 K.", "at_300_k_w_per_m_k": 0.154, "along_x_y_and_z_at_300_k_w_per_m_k": [0.143, 0.169, 0.15], "by_temperature_w_per_m_k": {"100 K": 0.132, "150 K": 0.143, "200 K": 0.149, "250 K": 0.152, "300 K": 0.154, "400 K": 0.156, "500 K": 0.157, "600 K": 0.158}}, "dielectric_response": {"method": "Perturbation theory in r²SCAN+rVV10 by our DFT code, on one shifted k-point, with the ions' part from the harmonic modes at Γ. One soft mode can dominate that part in a cell.", "known_error": "These weren't checked against measurements, and defect levels in a quenched cell's gap can inflate them. In 99 chalcogenide cells the electronic constant was a median 6% above that of a method in VASP, and the static one 9%. In this cell, the program warned that the k-points may be too few for this response.", "electronic_dielectric_constant": 11.3, "static_dielectric_constant": 15.7, "mean_born_charges_e": {"Si": 1.14, "Te": -1.05}}, "run_times": ["r²SCAN+rVV10 relaxation, perturbation theory with a field and Allen–Feldman sums in our DFT code (100 atoms): 900 s on 16 vCPUs (AMD EPYC)."]}